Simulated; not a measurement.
{"formula": "C8H15ClN2O", "space_group": "P-1", "property": "effective masses", "method": {"name": "r²SCAN+rVV10 without spin–orbit coupling or phonons, as the bare bands' conductivity masses, averaged over each edge's carriers at 300 K", "program": "The DFT code and BoltzTraP2 26.3.1"}, "notes": ["A carrier's mass is the harmonic mean over directions.", "The distance to the next band is the least at one k-point, among the states within 0.1 eV of the edge.", "Values are capped at 50 mₑ. A heavier mass is only rough, and the interpolation's noise can make it far too light.", "Coordinates of k are in the reciprocal axes of the conventional cell.", "The remaining notes are on the crystal's structure and ground state.", "In a crystal of molecules, the gap in r²SCAN+rVV10 was typically 35 to 45% narrower than by G₀W₀ in our tests."], "structure": {"cell": {"a": 7.215, "b": 7.295, "c": 10.06, "alpha": 81.02, "beta": 73.85, "gamma": 66.68}, "sites": [["C", "2i", 0.1166, 0.1762, 0.1215], ["C", "2i", 0.1734, 0.8955, 0.7463], ["C", "2i", 0.2064, 0.6128, 0.1526], ["C", "2i", 0.2077, 0.6649, 0.453], ["C", "2i", 0.2571, 0.455, 0.2622], ["C", "2i", 0.2982, 0.296, 0.4659], ["C", "2i", 0.3284, 0.1622, 0.1288], ["C", "2i", 0.3385, 0.1575, 0.3755], ["H", "2i", 0.0124, 0.3324, 0.1098], ["H", "2i", 0.0383, 0.6707, 0.1604], ["H", "2i", 0.1355, 0.0983, 0.0306], ["H", "2i", 0.1179, 0.7915, 0.3949], ["H", "2i", 0.18, 0.9725, 0.8293], ["H", "2i", 0.1235, 0.6622, 0.5609], ["H", "2i", 0.2258, 0.9666, 0.6474], ["H", "2i", 0.2747, 0.7373, 0.7511], ["H", "2i", 0.2535, 0.7332, 0.1633], ["H", "2i", 0.2847, 0.552, 0.0504], ["H", "2i", 0.3009, 0.2859, 0.5742], ["H", "2i", 0.3567, 0.6761, 0.4455], ["H", "2i", 0.3851, -0.0027, 0.3853], ["H", "2i", 0.3948, 0.2338, 0.0347], ["H", "2i", 0.4317, 0.0065, 0.1399], ["O", "2i", 0.033, 0.0846, 0.2455], ["N", "2i", 0.2472, 0.4792, 0.3939], ["N", "2i", 0.3134, 0.2582, 0.2502], ["Cl", "2i", 0.3356, 0.3432, 0.7887]], "relaxed_in": "r²SCAN+rVV10", "starting_structure": "a measured one from the Crystallography Open Database"}, "values": {"electron_mass_mₑ": 6.3, "electron_masses_by_direction_mₑ": {"at 4° from [111]": 4.2, "at 17° from [10−1]": 5.7, "at 15° from [1−10]": 17}, "electron_density_of_states_mass_mₑ": 6.7, "effective_density_of_conduction_states_at_300_K_per_cm3": 4.3e+20, "conduction_bottom_at": "zone-boundary point k = (0, 0.5, 0.5)", "distance_to_the_next_conduction_band_eV": 0.09, "hole_mass_mₑ": 5.0, "hole_masses_by_direction_mₑ": {"at 8° from [1−10]": 2.0, "at 9° from [110]": 12, "normal to the ab plane": "over 50"}, "hole_density_of_states_mass_mₑ": 7.3, "effective_density_of_valence_states_at_300_K_per_cm3": 4.9e+20, "valence_top_at": "zone-boundary point k = (0.5, 0, 0.5)", "distance_to_the_next_valence_band_eV": 0.03}, "ground_state": {"method": "r²SCAN+rVV10", "program": "dft", "energy_above_hull_meV_per_atom": 173, "magnetic_order": "none"}, "notes_on_the_results": {"notes": ["Holes, whose edge lies at the zone-boundary point k = (0.5, 0, 0.5): 1.97 mₑ at 8° from [1−10], 11.5 at 9° from [110] and 120 normal to the ab plane, with a harmonic mean of 4.98. Their density-of-states mass, with all bands and valleys, is 7.25 mₑ. At the edge's own wavevector, the next band lies 0.06 eV lower. Among the states within 0.1 eV of the edge, that vertical distance falls to about 0.03 eV.", "The remaining notes are on the crystal's structure and ground state.", "Its volume ends 6% smaller than in the measured structure from which it began. The calculation leaves out thermal and zero-point expansion."], "on_the_method": {"known_error": "We have no test on crystals of molecules or on bands as narrow as its electrons' and holes', whose masses depend strongly on the functional, and whose real carriers often hop as small polarons."}}, "run_times": {"this_property": ["r²SCAN+rVV10 single point with band energies, 5 runs (54 atoms, 24 k-points): from 15 s (bands at 62 k-points) to 48 s (bands at 320 k-points) on 16 vCPUs, summing to 2.4 min.", "BoltzTraP2, band interpolation and Boltzmann transport (54 atoms, 8 bands, 572 irreducible k-points): 6 s on 4 vCPUs (AMD EPYC).", "Together these used 39 vCPU-minutes."]}}